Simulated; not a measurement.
{"formula": "La4Cu5Sb8", "space_group": "P4mm", "property": "Bader charges", "method": {"name": "r²SCAN, with Bader's analysis of the density", "program": "our DFT code", "known_error": "In our tests on over 100 crystals, our DFT code's and VASP's mean charges of an element differed by 0.01 e in the median, and by about 0.3 e at most, in perchlorates, where our DFT code's match a calculation with all the electrons."}, "notes": ["Sites are numbered by element in the order of the structure's list, and are given only where an element's atoms differ by 0.05 e or more.", "A Bader charge is not an oxidation state: in a salt it's usually smaller, and in an alloy it also counts how the atoms share the space.", "Our own script averages the atoms' charges, and gives any maximum of the density on a bond between two like atoms of a non-metal or metalloid to those atoms.", "Electrons between the atoms, as in an electride, count as an atom's unless the density has a maximum there.", "The values leave out spin–orbit coupling."], "values": {"mean_charges_e": {"La": 1.53, "Cu": -0.11, "Sb": -0.7}, "charges_of_unlike_sites_e": {"Cu1": -0.21, "Cu2": -0.09, "Cu3": -0.07, "Sb1": -0.88, "Sb2": -0.77, "Sb3": -0.91, "Sb4": -0.88, "Sb5": -0.6, "Sb6": -0.49}, "mean_basin_volumes_Å3": {"La": 23.0, "Cu": 15.3, "Sb": 30.4}}, "structure": {"cell": {"a": 4.421, "c": 21.077}, "sites": [["La", "1a", 0, 0, 0], ["La", "1a", 0, 0, 0.4885], ["La", "1b", 0.5, 0.5, 0.2434], ["La", "1b", 0.5, 0.5, 0.7415], ["Cu", "1a", 0, 0, 0.8017], ["Cu", "2c", 0.5, 0, 0.1197], ["Cu", "2c", 0.5, 0, 0.615], ["Sb", "1a", 0, 0, 0.1906], ["Sb", "1a", 0, 0, 0.683], ["Sb", "1b", 0.5, 0.5, 0.0475], ["Sb", "1b", 0.5, 0.5, 0.5439], ["Sb", "2c", 0.5, 0, 0.3666], ["Sb", "2c", 0.5, 0, 0.8722]], "relaxed_in": "r²SCAN", "starting_structure": "a calculated one from the Materials Project"}, "ground_state": {"method": "r²SCAN", "program": "our DFT code", "energy_above_hull_meV_per_atom": 25, "magnetic_order": "none"}, "run_times": {"this_property": ["Our DFT code, r²SCAN single point with Bader charges (17 atoms, 256 k-points): 49 s on 16 vCPUs (Intel Xeon)."]}}